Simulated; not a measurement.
{"formula": "Ba2ZnIn3Al4", "space_group": "P-4m2", "property": "optical response and colour of a metal", "method": {"name": "r²SCAN", "program": "dft", "known_error": "In our tests on 21 metals, its reflectance near 633 nm missed the measured one by 4 percentage points in the median, but by 19 to 28 in copper, TiN and AuAl₂, and in an earlier test by 38 in VN."}, "notes": ["The spectrum is that of independent particles, without local fields or spin–orbit coupling. The free electrons' damping isn't calculated, but taken as 0.1 eV. The transitions between bands are smeared by 0.1 eV, and their lifetimes, which would smooth peaks and dips, are left out.", "A reflectance is a flat surface's at normal incidence, and the colour is that of its mirror reflection in daylight. They and ε are means over polarisations. The film is free-standing and has that mean ε, and the sunlight is AM1.5G. The sphere is far smaller than the wavelength, and a value for a range is a mean over photon energy.", "The lowest plasmon is taken as the first energy at which ε₁ rises through zero with an ε₂ under 2, or under 5 if that zero is sharp. The strongest peak of energy loss can lie far higher. Over 8 eV ε₁ often grazes zero, so the plasmon can be many eV wide, and another zero could have counted. Its energy hasn't been tested against measurement."], "values": {"unscreened_plasma_energy_of_free_electrons_eV": 3.69, "least_unscreened_plasma_energy_over_polarisations_eV": 1.9, "polarisation_of_plasmon_and_onset": "across c", "lowest_plasmon_eV": 11.27, "interband_onset_eV": null, "reflectance_percent": {"450 nm": 63, "550 nm": 60, "633 nm": 59, "650 nm": 59}, "permittivity_at_633_nm": {"ε1": 2.6, "ε2": 30}, "interband_ε2": {"0.5 eV": 53, "0.75 eV": 27, "1 eV": 19, "1.25 eV": 17, "1.5 eV": 21, "2 eV": 30, "3 eV": 17, "5 eV": 4.4}, "colour_CIELAB": {"L*": 82, "a*": 1, "b*": -2, "C*": 3}, "sunlight_absorbed_by_an_opaque_piece_percent": 41, "daylight_through_a_10_nm_film_percent": 15, "width_of_hyperbolic_range_eV": 0.0, "absorption_of_a_small_sphere_in_water_um2_per_um3": {"400 to 700 nm": 11, "700 to 1350 nm": 5.2}, "mean_interband_ε2_from_800_to_2500_nm": 24}, "structure": {"cell": {"a": 4.691, "c": 11.629}, "sites": [["Ba", "2g", 0, 0.5, 0.2437], ["Zn", "1a", 0, 0, 0], ["In", "1b", 0.5, 0.5, 0], ["In", "2g", 0, 0.5, 0.6367], ["Al", "1c", 0.5, 0.5, 0.5], ["Al", "1d", 0, 0, 0.5], ["Al", "2g", 0, 0.5, 0.8755]], "relaxed_in": "r²SCAN", "starting_structure": "a calculated one from the Alexandria database"}, "ground_state": {"method": "r²SCAN", "program": "dft", "energy_above_hull_meV_per_atom": 38, "magnetic_order": "none"}, "notes_on_the_results": {"notes": ["The free electrons' plasma energy is 3.69 eV (4.3 across c and 1.9 along c). The plasmon is given for light polarised across c, where the crystal conducts best. That polarisation's ε₁ first rises through zero at 1.24 eV, but with an ε₂ of 14 that is too damped to count as a plasmon. The lowest zero that is sharp, or has little loss, is the plasmon at 11.27 eV.", "Up to 8 eV, the mean ε₂ of the transitions between bands has a local peak of 32 at 1.9 eV. For light polarised across c, the ε₂ of the transitions between bands is already over 1 at 0.3 eV, the lowest energy that is looked at, so no onset is given. A clear window, in which it stays under 1 just above the plasmon, is looked for only where the plasmon lies under 5 eV.", "At 633 nm, depending on the polarisation, it reflects 60% across c and 56% along c, a contrast of 4 points.", "Between 0.5 and 5 eV, a small sphere of it in water absorbs with its most prominent peak at 1.20 eV, where its cross-section for each volume is 7.1 μm² per μm³ and ε is −2.1 + 14i for the polarisation that absorbs most. By 5 eV that cross-section has risen further, to 107. The sphere's plasmon needs ε₁ near −3.5 and a small ε₂.", "From 0.61 eV to 1.23 eV, ε₁ is negative for one polarisation and positive for another, and that is the widest of several such stretches. But to count as hyperbolic it has to be larger in size than ε₂ in both, and no such range is 0.05 eV wide. Within that stretch it comes nearest at 1.05 eV, where ε is −12 + 17i across c and 16 + 22i along c."]}, "run_times": {"this_property": ["r²SCAN single point with independent-particle optics (10 atoms, 256 k-points, 128-point k-mesh for the optics, 123 bands, k·p interpolation between the k-points): 91 s on 4 vCPUs (AMD EPYC)."]}}